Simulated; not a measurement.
{"material": "ScSi on InAlAs₂(001)", "family": "semiconductors under one contact", "design": {"semiconductor": "InAlAs2", "face": "(001)", "contact": "ScSi"}, "name": "ScSi on InAlAs₂(001)", "semiconductor": "InAlAs2", "semiconductor_face": "(001)", "contact": "ScSi", "contact_structure": "CrB type", "contact_space_group": "Cmcm", "spin": "none, so any magnetic order is left out", "terminating_element": null, "segregated_element": null, "method": "Periodic cells of alternating semiconductor and contact, each with two interfaces and its own orientation of the contact, which takes the strain. The learned potential PET-MAD chose each cell's endings and arrangement. Our DFT code then relaxed all but the semiconductor's middle in r²SCAN (PAW, 480 eV). A barrier joins r²SCAN's Fermi level to the bulk's HSE06 band edges through the electrostatic potential in that middle, with spin–orbit coupling in the valence edge. It and the interface energy are means of the cell's two interfaces. The interface energy is against the bulk semiconductor and the strained contact, whose strain energy is the learned potential's, at the chemical potentials given, which are in the middle of any range that is left free, and against the pure element for any added atoms. That with no reservoir has each cell at the potentials that favour it least, of those that the two crystals allow with the difference between the two mixed elements held as given. A relaxation has settled once its forces are under 0.12 eV/Å and the next step promises under 0.03 eV, or once they are under 0.35 eV/Å and two steps have gained under 0.03 eV.", "check_against_measurements": {"summary": "The calculated electron barriers were compared with 84 published values, for cleanly laid metals and a few silicides on 16 semiconductors, and their difference between two semiconductors under one contact was 0.42 eV off (root mean square), or 0.38 eV without two partly finished cases. Diamond, SiC, GaN and ZnO were then set aside, as their barriers had been 0.6 to 1.2 eV off in separate checks of changing the contact, and on the other eleven it was 0.30 eV off, against 0.58 eV for predicting none, with barriers that were 0.16 eV too low on average, and nearly 0.4 eV on ZnS, ZnTe and CdTe. The difference between two contacts on one III–V crystal was worse than predicting none, and so was that between two nitrides or other such compounds on Si or Ge. On Ge, counting a later comparison, six of the seven contacts that were calculated under 0.35 eV measure 0.49 to 0.60. The ordered alloys, InAs, GaSb, AlSb, AlP, BP, BAs, BeTe, CdSe, the polar faces of CdS, compound contacts on any of these but Si and Ge, hole barriers, interface energies and the effect of changing the face are unchecked.", "properties": {"electron barrier": {"bar": "missed, with an error in a change of 0.42 eV, against a bar of 0.40 and 1.50 for predicting no change, once two partly finished cases are counted", "least_change_taken_as_resolved": "0.45 eV"}}, "failed": {"a barrier's change between two contacts on one III–V crystal": "an error in a change of 0.22 eV, against a bar of 0.40 and 0.17 for predicting no change", "a barrier's change between two nitrides or other such compounds on Si or Ge": "an error in a change of 0.36 eV, against a bar of 0.40 and 0.26 for predicting no change"}}, "notes": ["arsenic's chemical potential is against its layers as r²SCAN relaxed them, which lie much further apart than in grey arsenic", "every interface is clean and at 0 K; the search lets the outer 3 to 4 Å of each crystal mix, which for a reactive metal can take up most or all of the contact, as that may be only 11 Å thick", "the search is short and can miss the lowest arrangement, and the barriers have no image lowering or band bending", "the k-mesh is shifted to leave out the zone's centre, so states at a band's very edge aren't sampled; a negative barrier means that the Fermi level lies in the band, and its size is rough", "VASP supplied the band edges' small steps from the k-mesh to the true extrema, and the spin–orbit shift", "the two mixed elements' chemical potentials differ as the energies of formation of InAs and AlAs do, or as nearly as the contact allows", "InAlAs₂ is an ordered crystal, which stands for the alloy with equal parts"], "caution": "Some of these results are doubtful; see the notes after them.", "electron_barrier_eV": 0.28, "hole_barrier_eV": 1.08, "hse06_band_gap_eV": 1.36, "interface_energy_J_per_m2": -0.71, "interface_energy_with_no_reservoir_J_per_m2": 0.69, "values_are": "means over the cells", "cells_without_a_result": 0, "barrier_standard_error_eV": 0.14, "barrier_standard_error_is": "from the 0.14 eV by which such a contact's cells usually scatter", "chemical_potentials_against_the_elements_eV": {"In": -0.37, "Al": -0.85, "As": -0.37, "Sc": -0.89, "Si": -0.89}, "cells": [{"contact_face": "(010)", "contact_strains_percent": [1.5, -6.9], "area_angstrom2": 69.1, "formula": "Al16As38In16Sc31Si20", "electron_barrier_eV": 0.28, "hole_barrier_eV": 1.08, "interface_energy_J_per_m2": -0.71, "k_mesh": [4, 4, 1], "largest_force_eV_per_angstrom": 0.06, "relaxation_settled": true, "thickest_mixed_layer_angstrom": 2.9, "contact_atoms": 51, "contact_atoms_over_3.6_angstrom_from_the_semiconductors": 30, "structure_from_the_learned_potential": {"lattice_angstrom": [[8.311, 0.0, 0.0], [0.0, 8.311, 0.0], [-4.153, -0.034, 38.561]], "species": ["Si", "Si", "Si", "Si", "Si", "Sc", "Sc", "Sc", "Sc", "Sc", "Sc", "Sc", "Sc", "Sc", "Sc", "As", "As", "As", "As", "As", "In", "In", "In", "In", "Sc", "As", "As", "As", "As", "Al", "Al", "Al", "Al", "As", "As", "As", "As", "In", "In", "In", "In", "As", "As", "As", "As", "Al", "Al", "Al", "Al", "As", "As", "As", "As", "In", "In", "In", "In", "As", "As", "As", "As", "Al", "Al", "Al", "Al", "As", "As", "As", "As", "In", "In", "In", "In", "As", "As", "As", "As", "Al", "Al", "Al", "Al", "As", "As", "As", "As", "As", "Sc", "Sc", "Sc", "Sc", "Sc", "Sc", "Sc", "Sc", "Sc", "Sc", "Si", "Si", "Si", "Si", "Si", "Si", "Si", "Si", "Si", "Si", "Sc", "Sc", "Sc", "Sc", "Sc", "Sc", "Sc", "Sc", "Sc", "Sc", "Si", "Si", "Si", "Si", "Si"], "cartesian_positions_angstrom": [[5.39, 5.843, -16.153], [7.07, 2.501, -16.156], [2.074, 4.172, -16.154], [3.743, 0.834, -16.139], [0.409, 7.508, -16.139], [4.569, 3.334, -15.559], [7.893, 5.007, -15.559], [1.26, 1.679, -15.525], [2.892, 6.661, -15.523], [6.232, 0.015, -15.488], [5.41, 5.826, -13.332], [7.051, 2.514, -13.334], [0.395, 7.485, -13.317], [3.752, 0.857, -13.314], [2.074, 4.17, -13.284], [4.549, 3.349, -12.887], [7.914, 4.99, -12.888], [1.217, 1.64, -12.766], [2.927, 6.702, -12.762], [6.228, 0.016, -12.682], [6.159, 6.012, -10.509], [6.331, 2.344, -10.508], [2.113, 2.711, -10.421], [2.073, 5.603, -10.419], [2.08, 0.003, -9.005], [4.206, 2.039, -8.757], [-0.026, 6.292, -8.755], [4.093, 6.324, -8.658], [0.081, 2.003, -8.662], [-0.1, -0.007, -7.212], [0.041, 4.156, -7.304], [4.251, 8.344, -7.21], [4.126, 4.172, -7.305], [6.231, 0.0, -5.861], [6.239, 4.156, -5.973], [2.074, 0.001, -5.966], [2.084, 4.156, -5.924], [6.233, 6.233, -4.298], [6.233, 2.078, -4.298], [2.078, 6.233, -4.298], [2.078, 2.078, -4.298], [0.0, 6.233, -2.695], [0.0, 2.078, -2.695], [4.156, 6.233, -2.695], [4.156, 2.078, -2.695], [0.0, 0.0, -1.348], [0.0, 4.156, -1.348], [4.156, 8.311, -1.348], [4.156, 4.156, -1.348], [6.233, 0.0, 0.0], [6.233, 4.156, 0.0], [2.078, 0.0, 0.0], [2.078, 4.156, 0.0], [6.233, 6.233, 1.603], [6.233, 2.078, 1.603], [2.078, 6.233, 1.603], [2.078, 2.078, 1.603], [0.0, 6.233, 3.206], [0.0, 2.078, 3.206], [4.156, 6.233, 3.206], [4.156, 2.078, 3.206], [0.0, 0.0, 4.554], [0.0, 4.156, 4.554], [4.156, 8.311, 4.554], [4.156, 4.156, 4.554], [6.233, -0.007, 5.908], [6.234, 4.147, 5.941], [2.077, -0.006, 5.944], [2.077, 4.15, 5.866], [1.958, 6.172, 7.501], [2.193, 2.127, 7.501], [6.036, 6.24, 7.524], [6.427, 2.054, 7.529], [8.141, 6.569, 9.074], [4.32, 1.719, 9.076], [3.971, 5.889, 9.205], [0.186, 2.401, 9.211], [0.72, 0.25, 10.362], [3.434, 8.032, 10.361], [8.209, 4.608, 10.481], [4.254, 3.681, 10.48], [6.233, 4.14, 12.087], [1.234, 5.723, 12.427], [2.925, 2.551, 12.429], [4.591, 7.51, 12.511], [7.876, 0.766, 12.512], [2.078, 8.296, 12.991], [7.054, 6.616, 13.004], [5.415, 1.663, 13.003], [0.424, 3.24, 13.075], [3.735, 5.035, 13.076], [6.233, 4.138, 15.132], [1.225, 5.781, 15.181], [2.929, 2.494, 15.183], [4.561, 7.473, 15.208], [7.905, 0.801, 15.207], [7.054, 6.621, 15.796], [5.413, 1.656, 15.795], [2.078, 8.294, 15.806], [3.742, 4.978, 15.811], [0.414, 3.298, 15.81], [0.417, 7.455, 17.379], [3.739, 0.82, 17.379], [2.077, 4.138, 17.385], [7.061, 2.479, 17.374], [5.406, 5.796, 17.374], [1.244, 1.641, 18.068], [4.573, 3.309, 18.058], [2.912, 6.633, 18.068], [7.894, 4.965, 18.058], [6.234, 8.293, 18.062], [0.41, 7.46, 20.158], [3.745, 0.81, 20.157], [2.077, 4.136, 20.16], [7.07, 2.469, 20.16], [5.397, 5.802, 20.16], [1.254, 1.631, 20.845], [4.577, 3.301, 20.836], [2.903, 6.641, 20.846], [7.891, 4.972, 20.837], [6.235, 8.292, 20.85]]}, "structure_relaxed_in_r2scan": {"lattice_angstrom": [[8.311, 0.0, 0.0], [0.0, 8.311, 0.0], [-4.146, -0.05, 38.45]], "species": ["Si", "Si", "Si", "Si", "Si", "Sc", "Sc", "Sc", "Sc", "Sc", "Sc", "Sc", "Sc", "Sc", "Sc", "As", "As", "As", "As", "As", "In", "In", "In", "In", "Sc", "As", "As", "As", "As", "Al", "Al", "Al", "Al", "As", "As", "As", "As", "In", "In", "In", "In", "As", "As", "As", "As", "Al", "Al", "Al", "Al", "As", "As", "As", "As", "In", "In", "In", "In", "As", "As", "As", "As", "Al", "Al", "Al", "Al", "As", "As", "As", "As", "In", "In", "In", "In", "As", "As", "As", "As", "Al", "Al", "Al", "Al", "As", "As", "As", "As", "As", "Sc", "Sc", "Sc", "Sc", "Sc", "Sc", "Sc", "Sc", "Sc", "Sc", "Si", "Si", "Si", "Si", "Si", "Si", "Si", "Si", "Si", "Si", "Sc", "Sc", "Sc", "Sc", "Sc", "Sc", "Sc", "Sc", "Sc", "Sc", "Si", "Si", "Si", "Si", "Si"], "cartesian_positions_angstrom": [[5.385, 5.863, -16.029], [7.059, 2.519, -16.032], [2.066, 4.192, -16.057], [3.733, 0.851, -16.044], [0.404, 7.526, -16.047], [4.548, 3.353, -15.453], [7.896, 5.028, -15.45], [1.255, 1.694, -15.411], [2.88, 6.684, -15.402], [6.224, 0.036, -15.388], [5.391, 5.874, -13.195], [7.056, 2.514, -13.195], [0.374, 7.504, -13.253], [3.763, 0.879, -13.247], [2.063, 4.191, -13.275], [4.552, 3.381, -12.753], [7.9, 5.004, -12.747], [1.218, 1.621, -12.613], [2.905, 6.764, -12.568], [6.223, 0.036, -12.549], [5.971, 6.037, -10.361], [6.519, 2.283, -10.35], [2.684, 2.882, -10.608], [1.532, 5.433, -10.555], [2.121, 0.024, -9.893], [4.32, 2.046, -8.678], [-0.158, 6.248, -8.68], [3.836, 6.371, -8.691], [0.344, 1.921, -8.698], [0.02, 0.001, -7.234], [0.057, 4.063, -7.34], [4.138, 8.3, -7.224], [4.107, 4.228, -7.333], [6.236, -0.002, -5.91], [6.238, 4.153, -5.983], [2.076, -0.002, -5.854], [2.079, 4.154, -5.912], [6.233, 6.233, -4.298], [6.233, 2.078, -4.298], [2.078, 6.233, -4.298], [2.078, 2.078, -4.298], [0.0, 6.233, -2.695], [0.0, 2.078, -2.695], [4.156, 6.233, -2.695], [4.156, 2.078, -2.695], [0.0, 0.0, -1.348], [0.0, 4.156, -1.348], [4.156, 8.311, -1.348], [4.156, 4.156, -1.348], [6.233, 0.0, 0.0], [6.233, 4.156, 0.0], [2.078, 0.0, 0.0], [2.078, 4.156, 0.0], [6.233, 6.233, 1.603], [6.233, 2.078, 1.603], [2.078, 6.233, 1.603], [2.078, 2.078, 1.603], [0.0, 6.233, 3.206], [0.0, 2.078, 3.206], [4.156, 6.233, 3.206], [4.156, 2.078, 3.206], [0.0, 0.0, 4.554], [0.0, 4.156, 4.554], [4.156, 8.311, 4.554], [4.156, 4.156, 4.554], [6.234, -0.003, 5.908], [6.234, 4.152, 5.939], [2.078, -0.004, 5.95], [2.078, 4.152, 5.857], [1.966, 6.164, 7.509], [2.19, 2.139, 7.508], [6.037, 6.244, 7.534], [6.429, 2.059, 7.535], [8.151, 6.579, 9.056], [4.315, 1.716, 9.055], [3.978, 5.88, 9.201], [0.179, 2.416, 9.202], [0.72, 0.262, 10.366], [3.437, 8.031, 10.366], [8.187, 4.642, 10.501], [4.279, 3.651, 10.501], [6.233, 4.142, 12.095], [1.219, 5.743, 12.404], [2.937, 2.541, 12.405], [4.59, 7.501, 12.492], [7.877, 0.782, 12.492], [2.078, 8.298, 12.988], [7.043, 6.634, 13.039], [5.424, 1.65, 13.039], [0.45, 3.234, 13.084], [3.706, 5.05, 13.085], [6.233, 4.141, 15.144], [1.227, 5.783, 15.194], [2.928, 2.498, 15.194], [4.564, 7.481, 15.211], [7.902, 0.801, 15.211], [7.061, 6.622, 15.802], [5.406, 1.659, 15.802], [2.078, 8.296, 15.795], [3.741, 4.981, 15.816], [0.414, 3.3, 15.816], [0.418, 7.46, 17.379], [3.737, 0.82, 17.379], [2.078, 4.14, 17.388], [7.063, 2.479, 17.389], [5.403, 5.802, 17.388], [1.248, 1.648, 18.046], [4.571, 3.312, 18.042], [2.907, 6.633, 18.046], [7.895, 4.969, 18.043], [6.234, 8.296, 18.043], [0.416, 7.469, 20.177], [3.739, 0.811, 20.177], [2.077, 4.141, 20.185], [7.068, 2.477, 20.173], [5.398, 5.802, 20.172], [1.251, 1.643, 20.836], [4.574, 3.299, 20.828], [2.903, 6.636, 20.836], [7.891, 4.983, 20.829], [6.234, 8.294, 20.829]]}}], "notes_on_the_results": {"notes": ["in cell 1 the two interfaces together are rich in the semiconductor's anions, as the search could choose among a face's endings and add atoms; a real contact with fewer to draw on could have another barrier", "in its cell the two crystals have mixed, so the interface isn't abrupt: the barrier there is that of the mixed layer found, and not of the contact's own crystal and face, and the interface energy includes the heat of that reaction, as far as this thin cell and short search let it go", "the search could add or remove atoms at the chemical potentials given, as if from a reservoir, and the interface energy includes what that gained; had the two crystals been their only source, with pure elements left over or the alloy's proportions shifted, the same cells would give 0.69 J/m², or less if those elements reacted in turn", "along (001) this ordered alloy is a stack of pure planes, and the search tried only three of each face's four endings, so which parent compound's layer meets the contact, and a surplus of up to a plane, may come from that limit or from only a slight preference"]}, "run_times": ["structure search with the learned potential PET-MAD, 5 runs (121 to 178 atoms): 683 to 921 s each on 16 vCPUs (AMD EPYC, Intel Xeon).", "r²SCAN relaxation in our DFT code (121 atoms): 570 s on 16 vCPUs (Intel Xeon).", "r²SCAN single point in our DFT code (121 atoms): 1,301 s on 16 vCPUs (Intel Xeon)."]}